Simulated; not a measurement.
{"step": "SiI3N(CH3)2* → SiI2N(CH3)2* + I*", "face": "TaSi₂(10-12)", "about": "Part of a network of reactions for the thermal atomic layer deposition of TaSi2 on itself. The slab was cut from the crystal at rev-vdW-DF2's lattice (a = 4.800, c = 6.586 Å), and is 7.6 Å thick, with its lowest 52% of atoms held and Si outermost. In rev-vdW-DF2 it had the lowest surface energy of 24 endings of 6 low-index faces that aren't polar, each in its smallest cell, at chemical potentials midway between those of the film's equilibria with its two neighbouring solids. In rev-vdW-DF2's tests of this slab with Cl, CO and an adatom, a finer k-mesh than the energies' moved an energy of adsorption by up to 0.009 eV (0.6%), a wider cell (where the site was the same) by 0.01 eV (0.7%), and more held layers by 0.06 eV (3.8%), where the percentages are of those energies' mean size.", "method": "Plane-wave PAW DFT in our DFT code. rev-vdW-DF2 made the structures and vibrations, from starts that learned potentials proposed, and r²SCAN+rVV10, optB88-vdW and RPBE are single points on those structures. optB88-vdW is close kin to rev-vdW-DF2, so their agreement shows little, and RPBE has no dispersion, so it binds large fragments too weakly. A star marks what is adsorbed. Each fragment is alone in its cell on a clean face, where a film that grows is crowded and rough. Energies are electronic, with no zero-point energy unless they say so. The slab is Ta27Si60, with its lowest 45 atoms held, in a cell of 1.53 nm² by 27.5 Å, with a dipole correction. Its k-mesh is 2×2 shifted for structures and 3×3 shifted for energies, which are extrapolated from a Gaussian smearing of 0.2 eV. Each energy had a search for lower electronic states. rev-vdW-DF2's also tested for a magnet, and the other methods have spin only where it found one. Wavenumbers are with the slab held still, so by the reduced mass the stretch of a bond to one of its atoms is too low, by up to about half where that atom is much the lighter. Reactants and products are each at their lowest found, and apart, from runs that aren't among those timed here. For a metal complex that any cycle doses, a whole silane, H2, O2, O3 and N2O, that is only among the forms in which it lands from the gas. Free molecules and solids were relaxed in rev-vdW-DF2 too, in cells and meshes of their own, and each method has one cutoff for them and the slab. Atoms count as bonded within 1.22 times the sum of their covalent radii plus 0.1 Å, and hollows of different stacking aren't told apart.", "search": "The learned potential PET-MAD began 18 scans and 40 guesses with the bonds half made, and refined the lowest, which it also tried at 24 other places. Another learned potential climbed from 32 copies of the lowest tops. DFT tried 4 of the lowest paths, and a lower one may exist. Moves between sites and conformers are taken to be faster than the step. One calculator jumped between all these structures, which is the likely cause of any warning on its trajectory's energy.", "known_errors": ["Against 15 barriers of small molecules on Ru, Rh, Ir and NiAl, derived from measurements (three are those of functionals that match molecular beams, one of them RPBE), the mean absolute error was 0.41 eV (46% of the mean size) in rev-vdW-DF2, 0.50 (55%) in r²SCAN+rVV10, 0.35 (39%) in optB88-vdW and 0.16 (18%) in RPBE. On average rev-vdW-DF2 put the 7 from the gas 0.56 eV (77%) too low, the 5 splittings on the surface 0.29 eV (31%) too low and the 3 recombinations 0.28 eV (22%) too high. In rev-vdW-DF2, 29 differences between them of over 0.2 eV (0.87 on average) were 58% off, and 86% had the right sign. So rev-vdW-DF2 missed our pass mark (0.2 eV and 25%, with differences under 50% off and 85% right in sign). RPBE met it. Trends between faces are barely tested. No measured case had a halogen, a precursor or a large ligand, or was on Mo or a silicide.", "A random 162 steps were searched again on PET-MAD alone, about three times as hard and from another seed. In rev-vdW-DF2 its top was over 0.1 eV lower (about 14% of a typical barrier) in 24, and that much higher in 11. Only 10 of the lower ones were converged saddles that lead to the products, and those were at most 0.5 eV lower.", "As a test of the program alone, VASP made r²SCAN+rVV10 single points on the same structures for 1099 steps of smaller fragments without spin. Its barriers differed from our DFT code's by a mean 0.004 eV (0.6% of their mean size), and by at most 0.03."], "outcome": "The top is a saddle that was converged on DFT's forces, with a negative curvature along its mode. DFT relaxations from its two sides gave the structures before and after it. Those could stop at 0.05 eV/Å, so either may be a shelf and no true minimum.", "top_above_the_reactants_eV": {"rev-vdW-DF2": 0.09, "r²SCAN+rVV10": 0.22, "optB88-vdW": 0.14, "RPBE": 0.32, "range": "0.23 eV, 119% of their mean size (0.13 eV without RPBE)"}, "top_above_the_free_molecule_eV": {"rev-vdW-DF2": -0.86, "r²SCAN+rVV10": -0.73, "optB88-vdW": -0.86, "RPBE": 0.86, "range": "1.72 eV, 208% of their mean size (0.13 eV without RPBE)", "signs": "differ, but only by RPBE's"}, "reaction_energy_eV": {"rev-vdW-DF2": -1.81, "r²SCAN+rVV10": -1.91, "optB88-vdW": -1.73, "RPBE": -1.39, "range": "0.52 eV, 30% of their mean size (0.18 eV without RPBE)", "signs": "agree"}, "rates": {"about": "By transition-state theory, at kT/h over the highest in free energy of the top and the two sides, with no tunnelling, diffusion or count of equivalent paths. Where two fragments meet, a constant is per site, and is to be multiplied by both coverages. The adsorbate's atoms vibrate harmonically on a rigid slab, with imaginary modes and those under 50 cm⁻¹ raised to that, which understates the entropy of what is loosely bound.", "°C": [200, 300, 400], "forward": {"rev-vdW-DF2_zero_point_change_to_the_top_eV": -0.01, "rev-vdW-DF2_prefactor_over_the_top_at_300_°C_per_s": "9.6e+11", "log10_rate_constant_per_s": {"rev-vdW-DF2": [11.1, 11.3, 11.4], "r²SCAN+rVV10": [9.8, 10.2, 10.4], "optB88-vdW": [10.6, 10.8, 11.0], "RPBE": [8.6, 9.2, 9.7], "range": [2.5, 2.1, 1.7], "range_without_RPBE": [1.3, 1.1, 1.0]}}, "backward": {"rev-vdW-DF2_zero_point_change_to_the_top_eV": -0.02, "rev-vdW-DF2_prefactor_over_the_top_at_300_°C_per_s": "6.8e+12", "log10_rate_constant_per_s": {"rev-vdW-DF2": [-7.2, -3.7, -1.2], "r²SCAN+rVV10": [-9.6, -5.7, -2.9], "optB88-vdW": [-6.9, -3.4, -1.0], "RPBE": [-5.2, -2.0, 0.2], "range": [4.4, 3.7, 3.1], "range_without_RPBE": [2.7, 2.3, 1.9]}}, "from_the_gas": {"about": "Of an ideal gas that is trapped at every collision, and then either leaves or takes this step, on 15 sites a nm².", "collisions_per_site_and_s_at_10_Pa": [3800.0, 3400.0, 3200.0], "log10_chance_per_collision": {"rev-vdW-DF2": [0.0, -0.2, -0.8], "r²SCAN+rVV10": [-0.2, -0.9, -1.7], "optB88-vdW": [0.0, -0.2, -0.7], "RPBE": [-16.7, -14.9, -13.6], "range": [16.7, 14.7, 12.9], "range_without_RPBE": [0.2, 0.7, 1.0]}}}, "in_rev-vdW-DF2": {"apart": {"SiI3N(CH3)2*": "I to 1 Ta", "SiI2N(CH3)2*": "N to 1 Si; Si to 1 Si and 1 Ta", "I*": "I to 1 Si and 2 Ta"}, "along_the_path": {"before": {"eV_against_the_top_on_the_structures_mesh": -0.1, "parting_Si10–I11_Å": 2.45, "bonded": "I to 1 Si and 1 Ta"}, "top": {"eV_against_the_top_on_the_structures_mesh": 0.0, "parting_Si10–I11_Å": 2.69, "bonded": "N to 1 Si; I to 1 Si and 1 Ta (×2)"}, "after": {"eV_against_the_top_on_the_structures_mesh": -0.56, "parting_Si10–I11_Å": 3.65, "bonded": "N to 1 Si; Si to 1 Si; I to 1 Si and 1 Ta; I to 1 Ta"}}, "at_the_top": {"bonds_to_the_slab_Å": {"N5–Si(s)": [2.12], "I11–Si(s)": [3.02], "I11–Ta(s)": [3.48], "I13–Ta(s)": [2.98], "I13–Si(s)": [3.13]}, "own_bonds_Å": {"C1–N5": 1.5, "N5–C6": 1.5, "N5–Si10": 1.9, "Si10–I11": 2.69, "Si10–I12": 2.54, "Si10–I13": 2.6}, "bader_charge_e": -0.42, "bader_charges_e": {"C1": 0.25, "N5": -1.43, "C6": 0.25, "Si10": 1.26, "I11": -0.24, "I12": -0.39, "I13": -0.33}, "work_function_eV": {"clean": 4.94, "with_it": 4.49}, "d_band_centre_of_the_bonded_atoms_when_clean_eV": 0.62, "largest_move_of_a_slab_atom_Å": 0.25, "wavenumbers_cm-1": "46i 24 28 38 52 58 69 75 92 104 158 182 208 239 253 298 326 349 367 435 512 845 982 1067 1083 1131 1192 1378 1403 1416 1426 1435 1445 2921 2931 2990 3003 3023 3033", "structure_Å": "C1 0.00 0.00 2.50; H2 0.89 -0.32 1.93; H3 0.21 -0.07 3.58; H4 -0.24 1.04 2.24; N5 -1.14 -0.90 2.14; C6 -0.73 -2.30 2.43; H7 -0.49 -2.41 3.50; H8 0.16 -2.55 1.84; H9 -1.54 -3.00 2.16; Si10 -2.71 -0.53 3.15; I11 -4.49 -2.26 2.12; I12 -1.94 -0.34 5.56; I13 -3.14 1.87 2.24; Si(s) -1.53 -0.60 0.08; Ta(s) -6.44 -2.24 -0.77; Si(s) -4.95 -4.25 -0.10; Ta(s) -3.18 1.31 -0.68; Si(s) -2.28 3.84 -0.04"}}, "notes": ["SiI3N(CH3)2* is taken as it lands from the gas, with no full bond from its Si to the slab. A form with one may be much lower, and may be the one in which it lands on another face.", "In RPBE the reactant lies above the free molecule at this structure, so that method's rates here mean little."], "notes_on_the_results": {"doubts": ["I* moves an atom of the slab by 1.39 Å, so it doesn't simply lie on the face as that was cut."]}, "run_times": ["a search for a fragment's poses with the learned potential PET-MAD (100 atoms): 828 s on 16 vCPUs (Intel Xeon).", "a search for a step's saddles with the learned potential PET-MAD (100 atoms): 2,383 s on 16 vCPUs (AMD EPYC).", "rev-vdW-DF2 search for a saddle and its ends in our DFT code, with the learned potential PET-MAD choosing the steps, 2 runs (100 atoms): 903 to 1,355 s each on 16 vCPUs (AMD EPYC, Intel Xeon).", "rev-vdW-DF2 relaxation of a slab in our DFT code (87 atoms): 36 s on 16 vCPUs (AMD EPYC).", "rev-vdW-DF2 single point on a slab in our DFT code, with a search for lower electronic states, 3 runs (87 to 100 atoms): 43 to 917 s each on 16 vCPUs (AMD EPYC, Intel Xeon).", "r²SCAN+rVV10 single point on a slab in our DFT code, with a search for lower electronic states, 2 runs (87 to 100 atoms): 309 to 392 s each on 16 vCPUs (AMD EPYC, Intel Xeon).", "optB88-vdW single point on a slab in our DFT code, with a search for lower electronic states, 2 runs (87 to 100 atoms): 105 to 106 s each on 16 vCPUs (AMD EPYC, Intel Xeon).", "RPBE single point on a slab in our DFT code, with a search for lower electronic states, 2 runs (87 to 100 atoms): 67 to 75 s each on 16 vCPUs (AMD EPYC).", "searches for saddles and their ends with a learned potential, and not DFT (100 atoms): 22 s on one shared H100.", "rev-vdW-DF2 force constants of an adsorbate by finite differences in our DFT code, 3 runs (100 atoms): 660 to 729 s each on 16 vCPUs (AMD EPYC, Intel Xeon)."]}